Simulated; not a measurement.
{"series": "Selective deposition: each precursor on hydroxylated rutile SnO₂(110), with 4.7 terminal OH and 4.7 bridging OH per nm²", "what_changes": "the precursor", "about": "These values are gathered from the members' own records, and the series may have further members that aren't given here. A pair of members is compared in the methods that have both. The methods disagree on it if two put it in opposite orders, each by more than any stated margin, and it's otherwise too close to tell if one is within that margin. Signs are counted likewise. A percentage is null where the mean size is within the margin. Agreement between methods doesn't show that they're right.", "quantities": [{"quantity": "the whole molecule's adsorption energy, in eV", "methods_and_checks": ["Plane-wave PAW DFT on slabs in the DFT code. Learned potentials proposed the structures, r²SCAN+rVV10 converged them, and any other method is a single point on those. Energies have no zero-point terms. The fastest of the searched reactions is taken for each member, by transition-state theory at 250 °C and 10 Pa, so its sort can change along the series. No rate can exceed the gas's collisions with a site. A star marks what is bound to the surface, and an amorphous face is one small patch, whose sites may not be typical. A product can fall back until its by-product leaves, or until a further step uses it up, which is assumed to take a second. An H atom that splits off an arriving molecule on a metal is assumed not to return. This method's transition states missed our check against measurements: r²SCAN+rVV10 put 18 of 19, mostly of small molecules on silicon and metals, lower against the gas than experiments do, and was off by 0.38 eV on average (76% of their mean size, or 3.7 decades in a rate at 250 °C), and rev-vdW-DF2 by 0.30 eV (59%). A second check judged r²SCAN+rVV10's mean errors by pass marks that we fixed beforehand. Its measurements are mostly of small molecules, and its desorptions mostly of weakly bound ones, near 200 K. The 55 free-energy barriers to desorption from metals were 22% off, mostly too high, which passes, but is no better than guessing one value for all (rev-vdW-DF2 was 30% off, mostly too low, and misses). Without Au and Ag r²SCAN+rVV10's error is 32%, which would miss. The 31 on bare oxides and graphite were 18% off, which passes (rev-vdW-DF2 was 29% off, and misses). The 20 prefactors of desorption were 1.5 decades off, mostly too high, which only just passes, but is no better than guessing one value for all. The 16 free-energy barriers to a first reaction on metals were 26% off, mostly too low, which misses (rev-vdW-DF2 was 26% off, mostly too low, and misses). The 14 free-energy barriers to a layer's decomposition on metals were 51% off, mostly too high, which misses, and is no better than guessing one value for all (rev-vdW-DF2 was 50% off, and misses). The worst was four times too high, in a perfect layer that left its fragments no free site, and 3 more layers gave no value. The 10 chances that a precursor reacts at a collision were 4.2 decades off, too high in 8, which misses, and is no better than guessing one value for all (rev-vdW-DF2 was 4.0 decades off, too high in 8, and misses). About half of those references are our estimates from the dose that saturates a face, whereas the calculation is for its best site. The 12 chances that H₂ or CH₄ reacts at a collision with a metal were 1.6 decades off, too high in 12, which passes (rev-vdW-DF2 was 1.0 decades off, too high in 10, and passes). The 43 full layers' densities were 27% off, which misses. On metals the outcome was right for 42 of 43 molecules that react on heating, and 18 of 27 that leave whole, which misses. Another 5 of its slowest cases hadn't ended. No rate was checked for a precursor of Mo, Ru or Hf, on a native oxide, or for any precursor on a layer. These are calculated steps on ideal slabs, and no forecast of whether or where a film grows, even where the methods agree. A rule that we built on such steps called 22 of 50 published cases of selective deposition rightly (44%), where always saying “no selectivity” gets 25."], "members": [{"member": "HfCl₄ [hafnium tetrachloride]", "r²SCAN+rVV10": -1.91, "rev-vdW-DF2": -1.42, "optB88-vdW": -1.66, "HSE06-D3(BJ)": -2.13, "ωB97M-V": -2.15}, {"member": "HfCp(NMe₂)₃ [(cyclopentadienyl)tris(dimethylamido)hafnium]", "note": "In r²SCAN+rVV10 the bound molecule closes the slab's gap, so part of an electron has probably moved between them, and the binding may depend more than usual on the cell and the functional.", "r²SCAN+rVV10": -0.95, "rev-vdW-DF2": -0.84, "optB88-vdW": -1.16, "HSE06-D3(BJ)": -1.01}, {"member": "Mo(CO)₆ [hexacarbonylmolybdenum]", "r²SCAN+rVV10": -0.45, "rev-vdW-DF2": -0.32, "optB88-vdW": -0.51, "HSE06-D3(BJ)": -0.52, "ωB97M-V": -0.46}, {"member": "MoCl₅ [molybdenum pentachloride]", "note": "One of the face's protons moved to, or well towards, another atom under the bound molecule. The binding includes that, and no barrier to it was searched for.", "r²SCAN+rVV10": -2.03, "rev-vdW-DF2": -1.68, "optB88-vdW": -1.91, "HSE06-D3(BJ)": -2.31}, {"member": "MoOCl₄ [tetrachlorooxomolybdenum]", "note": "One of the face's protons moved to, or well towards, another atom under the bound molecule. The binding includes that, and no barrier to it was searched for. The search for poses also met a reacted state (MoOCl₄ → MoOCl₃* + Cl*) at about -1.4 eV in r²SCAN+rVV10, below the bound molecule and every product on the surface that is given. No path to it is given, so the molecule may be held more firmly than these values and rates suggest.", "r²SCAN+rVV10": -1.26, "rev-vdW-DF2": -0.91, "optB88-vdW": -1.13, "HSE06-D3(BJ)": -1.49}, {"member": "MoO₂Cl₂ [dichlorodioxomolybdenum]", "r²SCAN+rVV10": -1.04, "rev-vdW-DF2": -0.68, "optB88-vdW": -0.87, "HSE06-D3(BJ)": -1.14, "ωB97M-V": -1.08}, {"member": "Ru(dmbd)(CO)₃ [tricarbonyl(2,3-dimethylbutadiene)ruthenium]", "r²SCAN+rVV10": -0.66, "rev-vdW-DF2": -0.53, "optB88-vdW": -0.78, "HSE06-D3(BJ)": -0.71}, {"member": "Ru(tmm)(CO)₃ [tricarbonyl(trimethylenemethane)ruthenium]", "r²SCAN+rVV10": -0.56, "rev-vdW-DF2": -0.44, "optB88-vdW": -0.64, "HSE06-D3(BJ)": -0.61, "ωB97M-V": -0.57}, {"member": "RuCp₂ [bis(cyclopentadienyl)ruthenium]", "note": "In r²SCAN+rVV10 the bound molecule closes the slab's gap, so part of an electron has probably moved between them, and the binding may depend more than usual on the cell and the functional.", "r²SCAN+rVV10": -0.7, "rev-vdW-DF2": -0.63, "optB88-vdW": -0.85, "HSE06-D3(BJ)": -0.72}, {"member": "RuO₄ [ruthenium tetroxide]", "note": "D3's coefficients for Ru switch near these structures, by a step of about 0.08 eV for each such atom, so HSE06-D3(BJ)'s values are less sure.", "r²SCAN+rVV10": -0.49, "rev-vdW-DF2": -0.34, "optB88-vdW": -0.49, "HSE06-D3(BJ)": -0.52, "ωB97M-V": -0.44}]}, {"quantity": "the energy of the fastest reaction's top, from the reactants, in eV"}, {"quantity": "the fastest reaction's effective free-energy barrier G at 250 °C and 10 Pa, in eV, such that its rate for a site is (kT/h) exp(−G/kT)"}, {"quantity": "the fastest reaction's barrier from the bound molecule, in eV"}]}